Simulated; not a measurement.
{"material": "Cmcm FeAl₆(100) on Fd-3m LaNi₂(110)", "family": "joints between two conductors", "design": {"substrate": "LaNi2", "film": "FeAl6", "fit": 1}, "method": "One abrupt interface between two stoichiometric slabs in vacuum, at 0 K, with the film strained to the substrate. Each crystal was relaxed beforehand in r²SCAN+rVV10 in VASP. The learned potential PET-MAD ranked its faces and endings, and with D3 chose the arrangement, and but for a ferromagnet set the film's thinning and inner displacements and each slab's far face, which DFT holds as they are. r²SCAN+rVV10 in our DFT code (PAW, 480 eV, dipole correction) relaxed up to 6 Å on each side of the interface, and the same atoms of each slab alone, for up to three pairs of endings. The values are those of the pair with the highest work of separation less what its two cuts cost in the potential.", "check_against_measurements": {"summary": "The works were compared with published values for 30 pairs. The 6 pairs of solid elements, whose values rest on estimated surface energies, were 0.27 J/m² off (root mean square), but the 24 of a metal on a carbide, nitride or boride, mostly measured as liquid drops and then raised by 28% (the median by which the solid metals' calculated surface energies exceed their liquids' measured surface tensions), were 1.3 J/m² too high on average, and their differences hardly beat predicting none (1.15 against 1.26 J/m²). The work functions of 41 faces, nearly all of elements, were 0.31 eV off, and 0.11 eV too low on average. Works between other compounds, and the distance, are unchecked. About a fifth of the library was added after this comparison: most of its magnets, ordered alloys and semimetals, every crystal of over 24 atoms, and those with Pr, Nd or a noble gas.", "properties": {"work of separation": {"bar": "missed, with an error in a change of 1.18 J/m², against a bar of 0.45 and 1.44 for predicting no change", "least_change_taken_as_resolved": "1.45 J/m²"}, "contact potential": {"bar": "missed, with an error in a change of 0.41 eV, against a bar of 0.30 and 0.82 for predicting no change", "least_change_taken_as_resolved": "0.45 eV"}}}, "known_limit": "Where a line on other endings gives only their values, their warnings weren't printed. Such an ending may have a field, charge in its bands, next to no gap or rearranged atoms, as about half of those in a test of junctions did.", "warnings": ["Nothing tests whether the two crystals would react, or whether this interface could be grown. Other faces, endings or oxygen contents can give very different values."], "caution": "Some of these results are doubtful; see the notes after them.", "substrate": {"formula": "LaNi2", "space_group": "Fd-3m", "lattice_lengths_A": [7.277, 7.277, 7.277], "face": "(110)", "cells_in_the_ending": 1, "outer_planes_before_relaxing": "Ni₂, La₂Ni₂ at 1.3 Å, Ni₂ at 2.6 Å", "bare_work_function_eV": 2.79}, "film": {"formula": "FeAl6", "space_group": "Cmcm", "lattice_lengths_A": [7.368, 6.39, 8.665], "face": "(100)", "cells_in_the_ending": 1, "outer_planes_before_relaxing": "Al₄, Fe₂Al₄ at 1.3 Å, Al₄ at 2.7 Å", "bare_work_function_eV": 3.99}, "fit": "2 cells of FeAl₆(100) on 3 of LaNi₂(110), with [001] along [1-1-2], in 112.3 Å² and 202 atoms; the film is strained by +2.9% and −1.4% in the plane and +0.0% along its normal", "values": {"work_of_separation_J_per_m2": 3.18, "shortest_distance_across_A": 2.28, "contact_potential_eV": 1.21}, "standard_errors": {}, "definitions": {"work_of_separation_J_per_m2": "The energy to part the interface into two relaxed slabs, with the film still strained.", "shortest_distance_across_A": "The shortest distance between an atom of the substrate and one of the film.", "contact_potential_eV": "The film's work function less the substrate's, on the bare faces that join."}, "search": ["the learned potential PET-MAD, with D3's dispersion, relaxed 32 placings of 2 pairs of endings, and has a work of separation of 3.38 J/m² for this one", "LaNi₂ ends, before relaxing and in one cell of its face, in Ni₂, La₂Ni₂ at 1.3 Å, Ni₂ at 2.6 Å", "FeAl₆ ends, before relaxing and in one cell of its face, in Al₄, Fe₂Al₄ at 1.3 Å, Al₄ at 2.7 Å"], "other_endings": ["in the same DFT with LaNi₂ ending in La₂Ni₂, Ni₂ at 1.3 Å, La₂Ni₂ at 2.6 Å, which ranks 0.63 J/m² behind: contact potential +1.40 eV and work of separation 2.55 J/m²"], "bonding": "shortest distance across 2.28 Å (Al–Ni, the film's atom first); contacts within 1.17 times their covalent radii and 0.7 Å of both atoms' shortest: Al–Ni 23.1 per nm² at 2.28–2.83 Å, Fe–Ni 2.7 per nm² at 2.56–2.92 Å, Al–La 5.3 per nm² at 2.96–3.27 Å, Fe–La 0.9 per nm² at 3.10 Å", "structure": {"cell_A": [[5.145, 7.277, 0.0], [-10.291, 7.277, 0.0], [0.0, 0.0, 40.32]], "symbols": "La La Ni Ni Ni Ni La La Ni Ni Ni Ni La La Ni Ni Ni Ni La La Ni Ni Ni Ni La La Ni Ni Ni Ni La La Ni Ni Ni Ni La La Ni Ni Ni Ni La La Ni Ni Ni Ni La La Ni Ni Ni Ni La La Ni Ni Ni Ni La La Ni Ni Ni Ni La La Ni Ni Ni Ni La La Ni Ni Ni Ni La La Ni Ni Ni Ni La La Ni Ni Ni Ni Al Al Al Al Fe Fe Al Al Al Al Al Al Al Al Al Al Al Al Fe Fe Al Al Al Al Al Al Al Al Al Al Al Al Fe Fe Al Al Al Al Al Al Al Al Al Al Al Al Fe Fe Al Al Al Al Al Al Al Al Al Al Al Al Fe Fe Al Al Al Al Al Al Al Al Al Al Al Al Fe Fe Al Al Al Al Al Al Al Al Al Al Al Al Fe Fe Al Al Al Al Al Al Al Al Al Al Al Al Fe Fe Al Al Al Al Al Al Al Al", "substrate_atoms": 90, "positions_from_the_learned_potential_A": [[-5.14, 13.07, 6.9], [-2.56, 10.59, 6.92], [-1.28, 8.18, 7.45], [-3.85, 8.19, 7.44], [-7.71, 6.25, 8.36], [-5.14, 10.12, 8.36], [-2.56, 9.14, 9.79], [-5.13, 7.23, 9.79], [-3.86, 11.82, 9.55], [-6.43, 4.55, 9.55], [-5.14, 10.05, 10.98], [-7.71, 6.32, 10.98], [-5.15, 12.73, 12.26], [-2.57, 10.92, 12.26], [-1.29, 8.19, 12.26], [-3.86, 8.19, 12.26], [-7.7, 6.39, 13.54], [-5.14, 10.03, 13.55], [-2.55, 9.22, 15.08], [-5.13, 7.44, 14.69], [-3.86, 11.8, 14.87], [-1.31, 11.81, 14.75], [-5.1, 9.97, 16.21], [-7.7, 6.26, 16.07], [-5.77, 12.51, 17.23], [-2.59, 11.11, 17.93], [-1.26, 8.06, 17.54], [-3.76, 8.18, 17.53], [-7.83, 6.52, 18.89], [-4.82, 9.88, 18.99], [0.01, 5.8, 6.9], [-7.71, 10.59, 6.92], [-6.43, 8.18, 7.45], [-9.0, 8.19, 7.44], [2.58, 6.25, 8.36], [0.01, 2.84, 8.36], [-7.7, 9.14, 9.79], [-5.13, 14.51, 9.79], [1.29, 4.55, 9.55], [-6.43, 11.83, 9.55], [0.01, 2.77, 10.98], [2.58, 6.32, 10.98], [-0.0, 5.46, 12.26], [-7.72, 10.92, 12.26], [-6.43, 8.19, 12.26], [-9.0, 8.19, 12.26], [2.55, 6.4, 13.47], [0.01, 2.75, 13.43], [-7.73, 9.31, 15.08], [-10.24, 7.28, 14.73], [1.26, 4.59, 14.78], [-6.47, 11.85, 14.72], [-0.01, 2.77, 15.84], [2.45, 6.43, 15.89], [0.42, 5.5, 17.7], [-7.73, 9.53, 18.46], [-6.19, 7.88, 17.4], [-9.23, 7.7, 17.23], [2.55, 7.14, 19.15], [0.0, 2.47, 18.1], [-5.14, 5.8, 6.9], [-2.56, 3.31, 6.92], [3.87, 8.18, 7.45], [1.29, 8.19, 7.44], [-2.56, 6.25, 8.36], [0.01, 10.12, 8.36], [-2.56, 1.86, 9.79], [0.01, 7.23, 9.79], [-3.86, 4.55, 9.55], [-1.28, 4.55, 9.55], [0.01, 10.05, 10.98], [-2.57, 6.32, 10.98], [-5.15, 5.46, 12.26], [-2.57, 3.64, 12.26], [3.86, 8.19, 12.26], [1.29, 8.19, 12.26], [-2.58, 6.41, 13.54], [-0.01, 9.98, 13.49], [-2.59, 1.93, 14.88], [-0.09, 7.23, 14.89], [-3.81, 4.55, 14.73], [-1.28, 4.57, 14.85], [-0.0, 9.98, 16.0], [-2.51, 6.27, 16.16], [-5.03, 5.42, 16.99], [-2.48, 3.31, 18.05], [3.76, 8.04, 17.22], [1.23, 8.22, 17.37], [-2.83, 6.2, 18.71], [-0.18, 10.09, 18.39], [-2.26, 5.75, 33.37], [3.18, 7.39, 33.37], [0.46, 6.56, 33.41], [-2.12, 2.92, 33.42], [1.5, 8.53, 32.08], [-0.6, 4.57, 32.08], [-0.88, 8.67, 32.44], [1.78, 4.45, 32.42], [0.3, 2.36, 32.43], [-4.54, 3.47, 32.41], [0.44, 6.56, 30.87], [-2.12, 2.91, 30.87], [3.2, 7.32, 30.76], [-2.31, 5.76, 30.76], [0.3, 3.94, 29.9], [0.61, 9.17, 29.89], [3.03, 4.73, 29.83], [0.44, 1.1, 29.83], [4.1, 6.69, 28.5], [-3.21, 6.4, 28.5], [1.71, 6.76, 28.5], [-0.82, 6.33, 28.49], [-2.33, 4.18, 28.5], [-1.91, 1.64, 28.5], [3.02, 4.73, 27.19], [0.45, 1.08, 27.2], [0.65, 9.13, 27.15], [0.24, 3.96, 27.15], [-2.33, 5.78, 26.16], [3.23, 7.31, 26.16], [0.45, 6.54, 26.12], [-2.13, 2.91, 26.11], [1.5, 8.5, 24.86], [-0.64, 4.58, 24.87], [-0.89, 8.64, 24.81], [1.76, 4.54, 24.84], [0.28, 2.36, 24.82], [-4.46, 3.46, 24.79], [0.24, 6.6, 23.55], [-2.07, 2.72, 23.55], [3.07, 7.2, 23.48], [-2.39, 5.63, 23.43], [0.24, 4.08, 22.63], [0.68, 9.14, 22.46], [3.13, 4.58, 22.53], [0.2, 1.19, 22.3], [4.02, 6.57, 21.34], [-3.37, 6.25, 21.23], [1.5, 6.47, 21.24], [-1.11, 6.03, 20.5], [-2.49, 3.98, 21.27], [2.96, 8.71, 20.91], [2.98, 4.79, 19.97], [-0.09, 0.45, 19.42], [0.38, 8.35, 19.75], [0.03, 3.41, 20.18], [-7.4, 9.39, 33.37], [-1.97, 11.02, 33.37], [-4.69, 10.19, 33.41], [-7.27, 6.56, 33.42], [-3.64, 12.17, 32.08], [-5.75, 8.21, 32.08], [-6.03, 12.3, 32.44], [-3.37, 8.09, 32.42], [-4.85, 6.0, 32.43], [-9.69, 7.11, 32.41], [-4.71, 10.2, 30.87], [-7.26, 6.54, 30.87], [-1.95, 10.96, 30.76], [-7.46, 9.4, 30.76], [-4.85, 7.57, 29.9], [-4.53, 12.81, 29.89], [-2.12, 8.36, 29.83], [-4.7, 4.73, 29.83], [-1.05, 10.32, 28.5], [1.94, 2.76, 28.5], [-3.44, 10.4, 28.5], [-5.97, 9.97, 28.49], [-7.48, 7.81, 28.5], [-7.06, 5.28, 28.5], [-2.13, 8.37, 27.19], [-4.7, 4.72, 27.2], [-4.49, 12.76, 27.15], [-4.91, 7.6, 27.15], [-7.48, 9.42, 26.16], [-1.92, 10.95, 26.16], [-4.7, 10.18, 26.12], [-7.27, 6.55, 26.11], [-3.62, 12.13, 24.84], [-5.78, 8.18, 24.84], [-6.0, 12.27, 24.88], [-3.39, 8.17, 24.74], [-4.86, 5.99, 24.83], [-9.58, 7.13, 24.79], [-4.87, 10.17, 23.52], [-7.18, 6.36, 23.5], [-2.07, 10.77, 23.41], [-7.56, 9.18, 23.5], [-4.92, 7.61, 22.46], [-4.47, 12.8, 22.62], [-2.0, 8.13, 22.27], [-4.92, 4.72, 22.44], [-1.1, 10.18, 21.13], [1.94, 2.79, 21.46], [-3.51, 10.25, 21.1], [-6.05, 9.78, 21.06], [-7.84, 7.71, 21.05], [-7.15, 5.19, 20.91], [-2.4, 8.39, 19.64], [-4.73, 4.56, 19.9], [-4.57, 12.48, 20.08], [-5.1, 7.41, 19.63]], "relaxed_positions_A": [[-5.14, 13.07, 6.9], [-2.56, 10.59, 6.92], [-1.28, 8.18, 7.45], [-3.85, 8.19, 7.44], [-7.71, 6.25, 8.36], [-5.14, 10.12, 8.36], [-2.56, 9.14, 9.79], [-5.13, 7.23, 9.79], [-3.86, 11.82, 9.55], [-6.43, 4.55, 9.55], [-5.14, 10.05, 10.98], [-7.71, 6.32, 10.98], [-5.15, 12.73, 12.26], [-2.57, 10.92, 12.26], [-1.29, 8.19, 12.26], [-3.86, 8.19, 12.26], [-7.71, 6.4, 13.54], [-5.14, 10.04, 13.56], [-2.56, 9.24, 15.11], [-5.17, 7.45, 14.7], [-3.85, 11.84, 14.87], [-1.29, 11.83, 14.77], [-5.09, 10.01, 16.23], [-7.65, 6.32, 16.05], [-5.75, 12.58, 17.31], [-2.58, 11.2, 17.9], [-1.26, 8.04, 17.49], [-3.74, 8.22, 17.56], [-7.74, 6.55, 18.98], [-4.82, 9.9, 19.0], [0.01, 5.8, 6.9], [-7.71, 10.59, 6.92], [-6.43, 8.18, 7.45], [-9.0, 8.19, 7.44], [2.58, 6.25, 8.36], [0.01, 2.84, 8.36], [-7.7, 9.14, 9.79], [-5.13, 14.51, 9.79], [1.29, 4.55, 9.55], [-6.43, 11.83, 9.55], [0.01, 2.77, 10.98], [2.58, 6.32, 10.98], [0.0, 5.46, 12.26], [-7.72, 10.92, 12.26], [-6.43, 8.19, 12.26], [-9.0, 8.19, 12.26], [2.56, 6.39, 13.47], [0.01, 2.75, 13.44], [-7.75, 9.35, 15.06], [-10.22, 7.31, 14.76], [1.26, 4.61, 14.79], [-6.43, 11.86, 14.76], [-0.01, 2.83, 15.86], [2.47, 6.44, 15.9], [0.4, 5.56, 17.76], [-7.74, 9.58, 18.46], [-6.17, 7.95, 17.44], [-9.18, 7.67, 17.3], [2.57, 7.15, 19.18], [0.0, 2.46, 18.1], [-5.14, 5.8, 6.9], [-2.56, 3.31, 6.92], [3.87, 8.18, 7.45], [1.29, 8.19, 7.44], [-2.56, 6.25, 8.36], [0.01, 10.12, 8.36], [-2.56, 1.86, 9.79], [0.01, 7.23, 9.79], [-3.86, 4.55, 9.55], [-1.28, 4.55, 9.55], [0.01, 10.05, 10.98], [-2.57, 6.32, 10.98], [-5.15, 5.46, 12.26], [-2.57, 3.64, 12.26], [3.86, 8.19, 12.26], [1.29, 8.19, 12.26], [-2.59, 6.42, 13.56], [-0.02, 9.98, 13.51], [-2.58, 1.94, 14.89], [-0.1, 7.23, 14.86], [-3.83, 4.55, 14.73], [-1.29, 4.58, 14.84], [-0.01, 10.0, 16.01], [-2.52, 6.28, 16.14], [-4.96, 5.48, 17.05], [-2.47, 3.27, 18.08], [3.78, 8.02, 17.24], [1.25, 8.21, 17.39], [-2.79, 6.25, 18.74], [-0.27, 10.05, 18.41], [-2.3, 5.71, 33.44], [3.14, 7.34, 33.43], [0.42, 6.51, 33.47], [-2.16, 2.88, 33.48], [1.47, 8.49, 32.15], [-0.64, 4.53, 32.14], [-0.92, 8.62, 32.5], [1.74, 4.4, 32.48], [0.26, 2.32, 32.5], [-4.58, 3.43, 32.48], [0.4, 6.51, 30.93], [-2.15, 2.86, 30.93], [3.16, 7.28, 30.82], [-2.35, 5.72, 30.83], [0.26, 3.89, 29.96], [0.58, 9.13, 29.96], [2.99, 4.68, 29.9], [0.41, 1.05, 29.9], [4.06, 6.64, 28.56], [-3.24, 6.36, 28.56], [1.67, 6.72, 28.56], [-0.86, 6.29, 28.56], [-2.37, 4.13, 28.56], [-1.95, 1.6, 28.56], [2.98, 4.68, 27.26], [0.41, 1.04, 27.26], [0.62, 9.08, 27.21], [0.2, 3.92, 27.21], [-2.37, 5.74, 26.23], [3.19, 7.26, 26.23], [0.41, 6.5, 26.18], [-2.16, 2.86, 26.18], [1.47, 8.45, 24.93], [-0.68, 4.53, 24.93], [-0.92, 8.59, 24.85], [1.73, 4.49, 24.9], [0.24, 2.33, 24.87], [-4.51, 3.41, 24.86], [0.26, 6.55, 23.59], [-2.11, 2.74, 23.59], [3.07, 7.23, 23.51], [-2.37, 5.63, 23.46], [0.24, 4.03, 22.68], [0.66, 9.11, 22.54], [3.09, 4.57, 22.58], [0.22, 1.15, 22.35], [4.02, 6.55, 21.37], [-3.37, 6.25, 21.23], [1.52, 6.48, 21.29], [-1.07, 6.07, 20.6], [-2.47, 3.98, 21.27], [2.99, 8.71, 20.97], [2.99, 4.79, 19.99], [-0.02, 0.5, 19.53], [0.46, 8.42, 19.82], [0.03, 3.44, 20.19], [-7.44, 9.35, 33.44], [-2.01, 10.98, 33.43], [-4.72, 10.15, 33.47], [-7.3, 6.52, 33.48], [-3.68, 12.13, 32.15], [-5.79, 8.17, 32.14], [-6.06, 12.26, 32.5], [-3.4, 8.04, 32.48], [-4.88, 5.96, 32.5], [-9.72, 7.06, 32.48], [-4.74, 10.15, 30.93], [-7.3, 6.5, 30.93], [-1.98, 10.92, 30.82], [-7.49, 9.36, 30.83], [-4.89, 7.53, 29.96], [-4.57, 12.76, 29.96], [-2.15, 8.32, 29.9], [-4.74, 4.69, 29.9], [-1.08, 10.28, 28.56], [1.9, 2.72, 28.56], [-3.47, 10.36, 28.56], [-6.0, 9.93, 28.56], [-7.51, 7.77, 28.56], [-7.1, 5.24, 28.56], [-2.17, 8.32, 27.26], [-4.73, 4.68, 27.26], [-4.53, 12.72, 27.21], [-4.94, 7.56, 27.21], [-7.52, 9.38, 26.23], [-1.95, 10.9, 26.23], [-4.73, 10.14, 26.18], [-7.31, 6.5, 26.18], [-3.65, 12.1, 24.91], [-5.82, 8.15, 24.9], [-6.03, 12.23, 24.93], [-3.42, 8.12, 24.8], [-4.89, 5.96, 24.88], [-9.64, 7.09, 24.84], [-4.85, 10.14, 23.56], [-7.23, 6.37, 23.54], [-2.08, 10.79, 23.46], [-7.56, 9.19, 23.53], [-4.94, 7.56, 22.5], [-4.51, 12.76, 22.66], [-2.06, 8.14, 22.33], [-4.89, 4.68, 22.49], [-1.1, 10.16, 21.2], [1.92, 2.77, 21.45], [-3.5, 10.26, 21.13], [-6.04, 9.78, 21.09], [-7.75, 7.72, 21.1], [-7.14, 5.17, 20.95], [-2.33, 8.45, 19.63], [-4.74, 4.49, 19.94], [-4.55, 12.49, 20.12], [-5.08, 7.43, 19.7]], "largest_force_eV_per_A": 0.02}, "notes_on_the_results": {"warnings": ["The interface has rearranged, moving an atom of La in LaNi₂ by 1.7 Å. The work includes that, and another search could end elsewhere."]}, "run_times": ["structure search with the learned potential PET-MAD and D3 (202 atoms): 594 s on 16 vCPUs (AMD EPYC).", "r²SCAN+rVV10 relaxation of a slab in our DFT code, 4 runs (90 to 202 atoms): 255 to 1,240 s each on 16 vCPUs (AMD EPYC, Intel Xeon).", "r²SCAN+rVV10 single point of a slab in our DFT code, 2 runs (202 atoms): 308 to 315 s each on 60 vCPUs (AMD EPYC).", "r²SCAN+rVV10 relaxation of a slab in our DFT code (90 atoms): 2,549 s on 16 vCPUs (Intel Xeon).", "r²SCAN+rVV10 single point of a slab in our DFT code (90 atoms): 2,547 s on 16 vCPUs (AMD EPYC).", "r²SCAN+rVV10 single point of a slab in our DFT code, 2 runs (90 to 112 atoms): 271 to 386 s each on 16 vCPUs (AMD EPYC, Intel Xeon)."]}